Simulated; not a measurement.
{"formula": "In3SeS3", "space_group": "I-43m", "property": "surface energy and work function", "of": {"face": "(2 1 1)", "terminations": ["In2S2, with In3SeS3 at 1.07 Å beneath it as cut", "2 S, with In3SeS3 at 1.10 Å beneath it as cut"]}, "method": {"name": "r²SCAN on a slab", "program": "dft", "known_error": "In our r²SCAN tests, work functions were 0.2 eV too low on average and up to 0.7 (37 faces of 16 crystals), and five elements' mean surface energies within 21% of measurement; compounds' are untested."}, "notes": ["The surface stress is rough: in our test on one face of a metal, it went from 0.8 to 1.9 N/m with the mesh and the thickness.", "The cut parts a slightly buckled plane of atoms, and a face that ends in the whole plane can have very different values.", "The cut breaks 13.0 In–S (2.68 to 2.74 Å) and 0.7 In–Se (2.68 Å) bonds per nm², for the two new faces together.", "The slab's two sides differ, so its energy and stress are their means, and any pair of numbers is in the order of the terminations.", "The slab is bare and stoichiometric. A learned potential (PET-OMat) chose its cut and starting positions, from which r²SCAN relaxed it, with its middle held. A reconstruction may have been missed, and no other thickness was tried."], "caution": "Some of these results are doubtful; see the notes after them.", "structure": {"cell": {"a": 10.923}, "sites": [["In", "24g", 0.1248, 0.1248, 0.3692], ["Se", "8c", 0.1239, 0.1239, 0.1239], ["S", "24g", 0.1255, 0.1255, 0.6147]], "relaxed_in": "r²SCAN", "starting_structure": "a calculated one from the Alexandria database", "slab": {"atoms": 84, "thickness_A": 13.4, "surface_cell": {"a": 9.46, "b": 15.45, "gamma": 90.0}}}, "values": {"mean_surface_energy_J_per_m2": 0.28, "work_function_eV": [4.29, 4.75], "mean_tensile_surface_stress_averaged_over_directions_N_per_m": 0.3, "outer_atoms_move_out_from_slab_middle_A": [{"In": 0.56, "S": 0.11}, {"S": -0.07}]}, "ground_state": {"method": "r²SCAN", "program": "dft", "energy_above_hull_meV_per_atom": 71, "magnetic_order": "none"}, "notes_on_the_results": {"notes": ["Relaxing moves Se atoms by up to 1.0 Å, so the values are of a face that has rearranged, and may no longer end as it was cut.", "The atoms of so soft a crystal can stay where the learned potential left them, with forces under the limit, so the outer atoms' moves are unsure.", "Another cut of this face gives 0.27 J/m², as the mean of its two sides.", "The remaining notes are on the crystal's structure and ground state.", "The ground state's Fermi level lies about 1.2 eV above a gap of about 0.7 eV, with 4 electrons between them for every 28 atoms."]}, "run_times": {"this_property": ["The learned potential PET-OMat, first guess at the structure, which DFT may not use (28 atoms): 13 s on 4 vCPUs (AMD EPYC).", "The learned potential PET-OMat, screening and relaxations of candidate slabs, 4 runs: from 79 s (at most 112 atoms, 1 face) to 3.5 min (at most 191 atoms, 2 faces) on 16 vCPUs, summing to 10 min.", "r²SCAN relaxation in a fixed cell, 5 runs (cell with vacuum): from 51 s (56 atoms, 16 k-points, 7 steps) to 4.0 min (84 atoms, 12 k-points, 9 steps) on 16 vCPUs (AMD EPYC), summing to 11 min.", "r²SCAN single point, 8 runs: from 32 s (56 atoms, 25 k-points, cell with vacuum) to 7.3 min (84 atoms, 24 k-points, cell with vacuum) on 16 vCPUs, summing to 20 min.", "r²SCAN single point with band energies, 2 runs (56 atoms, 25 k-points, bands at 8 k-points, cell with vacuum): 53 to 71 s each on 16 vCPUs (AMD EPYC).", "Together these used 12 vCPU-hours.", "These runs were for 5 cuts of its faces together."]}}